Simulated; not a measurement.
{"formula": "Rb2MnZr3S8", "space_group": "R3m", "property": "electric field gradients and quadrupole couplings", "method": {"name": "r²SCAN+rVV10", "program": "dft", "known_error": "In our tests on 74 crystals, none a known magnet or with a U, 83 quadrupole couplings lay typically 10% from the measured ones, but small ones can be far off, and in four salts with nearly degenerate d orbitals Fe's Mössbauer splittings were mostly 1.6 to 3 times too large."}, "notes": ["The gradients are for atoms at rest. Vzz is the tensor's principal value of largest size. A coupling is the size of eQVzz/h, for the isotope's tabulated quadrupole moment Q (Stone, IAEA, INDC(NDS)-0833, 2021). A site's number counts its element's sites in the structure's order.", "The remaining notes are on the crystal's structure and ground state.", "Without a U, the gap in r²SCAN+rVV10 of a compound with moments on an open d shell can be several times too narrow.", "r²SCAN+rVV10 can choose the wrong magnetic order, or give one to a crystal that really has none."], "caution": "Some of these results are doubtful; see the notes after them.", "values": {"sites": {"Rb1": {"Vzz_1e21_V_per_m2": -6.33, "asymmetry": 0.0, "isotope": "87Rb", "quadrupole_coupling_size_MHz": 20.4, "highest_NQR_line_MHz": 10.2}, "Rb2": {"Vzz_1e21_V_per_m2": -8.95, "asymmetry": 0.0, "isotope": "87Rb", "quadrupole_coupling_size_MHz": 28.9, "highest_NQR_line_MHz": 14.4}, "Mn": {"Vzz_1e21_V_per_m2": 0.73, "asymmetry": 0.02, "Vzz_axis": "along c", "isotope": "55Mn", "quadrupole_coupling_size_MHz": 5.86, "highest_NQR_line_MHz": 1.76}, "Zr": {"Vzz_1e21_V_per_m2": 2.42, "asymmetry": 0.02, "isotope": "91Zr", "quadrupole_coupling_size_MHz": 10.3, "highest_NQR_line_MHz": 3.09}, "S1": {"Vzz_1e21_V_per_m2": -1.33, "asymmetry": 0.01, "isotope": "33S", "quadrupole_coupling_size_MHz": 2.23, "highest_NQR_line_MHz": 1.12}, "S2": {"Vzz_1e21_V_per_m2": -0.35, "asymmetry": 0.02, "isotope": "33S", "quadrupole_coupling_size_MHz": 0.583, "highest_NQR_line_MHz": 0.292}, "S3": {"Vzz_1e21_V_per_m2": 0.9, "asymmetry": 0.92, "isotope": "33S", "quadrupole_coupling_size_MHz": 1.51, "highest_NQR_line_MHz": 0.853}, "S4": {"Vzz_1e21_V_per_m2": 0.23, "asymmetry": 0.08, "isotope": "33S", "quadrupole_coupling_size_MHz": 0.383, "highest_NQR_line_MHz": 0.192}}}, "structure": {"cell": {"a": 7.426, "c": 24.452}, "sites": [["Rb", "3a", 0, 0, 0], ["Rb", "3a", 0, 0, 0.3473], ["Mn", "3a", 0, 0, 0.504], ["Zr", "9b", 0.1645, 0.8355, 0.8325], ["S", "3a", 0, 0, 0.2224], ["S", "3a", 0, 0, 0.7719], ["S", "9b", 0.165, 0.835, 0.1084], ["S", "9b", 0.1696, 0.8304, 0.5585]], "relaxed_in": "r²SCAN+rVV10", "starting_structure": "a calculated one from the Alexandria database"}, "ground_state": {"method": "r²SCAN+rVV10", "program": "dft", "energy_above_hull_meV_per_atom": 14, "magnetic_order": "antiferromagnetic"}, "notes_on_the_results": {"notes": ["By Löwdin's projections, Mn's d orbitals hold 5.34 electrons, and dxy + dx²−y² − (dxz + dyz)/2 − dz² is +0.04, with z along the axis of Vzz. These counts move charge from anions to cations, so they compare only between sites with like neighbours, and to about 0.03 electron. A positive imbalance makes Vzz more positive, but uneven p orbitals, which aren't counted, often outweigh it.", "The gradients are those of the magnetic state, whose order, uneven filling of the orbitals or slight distortion can give a site a gradient or an asymmetry that the structure's symmetry forbids. Where it makes a site's atoms differ, the largest is given. Vzz runs from +0.21 to +0.23 at S4. An NQR line leaves out the hyperfine field of that order, which would split it.", "Where the asymmetry is near 1, Vzz's sign and axis say little."]}, "run_times": {"this_property": ["r²SCAN+rVV10 single point with electric field gradients (28 atoms, 64 k-points, spin-polarised): 1.7 min on 16 vCPUs (Intel Xeon).", "r²SCAN+rVV10 single point (28 atoms, 64 k-points, spin-polarised): 1.9 min on 16 vCPUs (Intel Xeon).", "Together these used 58 vCPU-minutes."]}}